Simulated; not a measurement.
{"formula": "IrPd8Pt2", "space_group": "C2/m", "property": "magnetic ground state among collinear orders", "method": {"name": "r²SCAN", "program": "dft", "known_error": "On metals with no moment on V to Ni or in an f shell in our tests, it told rightly whether a magnet has a net moment or is an antiferromagnet in 4 of 7, gave moments to 7 of 18 that have no magnetic order, and made weak magnets' moments several times too large. Its competing phases and elements may have used any of our builds. Put on one zero, their energies agreed within 0.13 meV per atom in nine of ten, but about one magnetic run in fifty ended in another state."}, "notes": ["The moments are spins alone, and a site's is that within a sphere whose radius is about 0.4 of its atom's shortest bond.", "A label such as Pd1 counts that element's sites, in the structure's order.", "The values with spin–orbit coupling rest on a further run, with no atom moved and the spins started along c. All the others leave it out.", "The magnetic orders were compared without spin–orbit coupling, which is strong on Ir, and can change which is lowest.", "r²SCAN can give a metal moments that are too large, or that the real one lacks, and can choose the wrong order."], "caution": "Some of these results are doubtful; see the notes after them.", "values": {"magnetic_order": "ferromagnetic", "kind_of_order_is_decided_in_this_method": true, "net_moment_μB_per_formula_unit": 4.22, "magnetisation_T": 0.3, "site_moments_μB": {"Ir": 1.06, "Pd1": 0.3, "Pd2": 0.32, "Pd3": 0.28, "Pd4": 0.38, "Pt": 0.36}, "spin_polarisation_at_fermi_level_percent": -18, "with_spin_orbit": {"sizes_of_spin_moments_μB": {"Ir": 0.41, "Pd": 0.13, "Pt": 0.14}, "net_spin_moment_μB_per_formula_unit": 1.63}, "without_it_on_the_same_k_points": {"sizes_of_spin_moments_μB": {"Ir": 0.96, "Pd": 0.29, "Pt": 0.33}, "net_spin_moment_μB_per_formula_unit": 3.82}, "list_of_orders": [{"order": "parallel spins", "energy_meV_per_magnetic_atom": 0}, {"order": "no moments", "energy_meV_per_magnetic_atom": 46}, {"order": "spins opposed in all of the Ir–Ir pairs at 7.32 Å (0.5 μB on Ir and 0.1 μB on Pd)", "energy_meV_per_magnetic_atom": 46}]}, "structure": {"cell": {"a": 14.118, "b": 3.893, "c": 6.18, "beta": 105.07}, "sites": [["Ir", "2a", 0, 0, 0], ["Pd", "4i", 0.0897, 0, 0.4501], ["Pd", "4i", 0.1806, 0, 0.907], ["Pd", "4i", 0.3653, 0, 0.8218], ["Pd", "4i", 0.4549, 0, 0.269], ["Pt", "4i", 0.2729, 0, 0.3656]], "relaxed_in": "r²SCAN", "starting_structure": "a calculated one from the Alexandria database"}, "ground_state": {"method": "r²SCAN", "program": "dft", "energy_above_hull_meV_per_atom": 58}, "notes_on_the_results": {"notes": ["By their coarse meshes of k-points, the list's energies can be several meV off.", "The polarisation is averaged over about 0.1 eV, and is negative since it favours the minority spin.", "This is the lowest state found from 15 collinear starts. The list's distances and energies, per Ir, are from rougher runs with fewer k-points, on the structure relaxed from parallel spins. With the two compared states relaxed and with the full k-points, the best other state lies 40 meV per Ir higher. Most of the moment lies outside the spheres of the atoms that count as magnetic, so these energies aren't couplings between those atoms' spins."]}}